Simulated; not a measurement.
{"formula": "MgP2O6", "space_group": "C2/c", "property": "band gap", "method": {"name": "HSE06, without phonons or spin–orbit coupling, but for the values that name the coupling", "program": "dft"}, "notes": ["The remaining notes are on the crystal's structure and ground state.", "A crystal with this formula and space group has been made, but this one began from another, predicted structure, and needn't have the same arrangement of atoms."], "values": {"band_gap_eV": 7.89, "gap_type": "direct", "valence_top_at": "Γ", "conduction_bottom_at": "Γ", "least_direct_gap_eV": 7.89, "band_gap_with_spin_orbit_eV": 7.89}, "structure": {"cell": {"a": 9.679, "b": 8.827, "c": 4.992, "beta": 107.96}, "sites": [["Mg", "4e", 0, 0.11, 0.25], ["P", "8f", 0.2122, 0.4101, 0.2402], ["O", "8f", 0.1255, 0.0714, 0.6592], ["O", "8f", 0.1484, 0.2564, 0.199], ["O", "8f", 0.1465, 0.4983, 0.454]], "relaxed_in": "r²SCAN", "starting_structure": "a calculated one from the Alexandria database"}, "ground_state": {"method": "r²SCAN", "program": "dft", "energy_above_hull_meV_per_atom": 0, "band_gap_eV": 6.7, "magnetic_order": "none"}, "notes_on_the_results": {"notes": ["Spin–orbit coupling doesn't change the gap in r²SCAN on this structure, and so is taken not to change HSE06's."], "on_the_method": {"known_error": "In our tests on 19 crystals other than halides to which it gave over 6 eV, HSE06 missed the measured gap, mostly an edge of absorption, by 0.65 eV on average, and was usually too narrow."}}, "run_times": {"this_property": ["HSE06 single point with band energies (18 atoms, 30 k-points, bands at 2 k-points): 71 s on 16 vCPUs (Intel Xeon).", "r²SCAN+SOC single point with band energies (18 atoms, 48 k-points, with a search for the band edges): 4.3 min on 16 vCPUs (Intel Xeon).", "Together these used 89 vCPU-minutes.", "Of these, the runs added for a study of the band edges with spin–orbit coupling used 70 vCPU-minutes."]}}